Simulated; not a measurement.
{"formula": "Mg3CrTa3N8", "space_group": "R-3m", "property": "magnetocrystalline anisotropy and orbital moments", "method": {"name": "r²SCAN with spin–orbit coupling, in the projected form, by second variation", "program": "dft", "known_error": "On insulators with first-row d³ or high-spin d⁵ ions in our tests, it missed the measured anisotropy by up to 0.35 meV per magnetic atom. On eight of those in the DFT code, second variation missed by up to 0.13 meV, which was half of that crystal's measured value, and gave the wrong sign for one with a tiny anisotropy. r²SCAN has no unique form for spins that can tilt. On 60 random magnets with small cells, in the DFT code but with older PAW data and coarser k-meshes, the spin–orbit part in its multicollinear form, which we trust less, differed from the projected form's by a median of 21%, and had the other sign for 6. In the projected form, second variation came within 10% of self-consistent runs for 56 of the 58 of those that had both."}, "notes": ["These values belong to the calculated collinear order, which may well not be the real one, and another order would have others.", "With so heavy an element, second variation can be a third off a self-consistent result.", "The anisotropy is for 0 K, and includes the dipolar energy. We haven't tested the orbital moments against measurements.", "The remaining notes are on the crystal's structure and ground state.", "A non-collinear magnetic order, of which none was calculated, may be lower.", "r²SCAN can choose the wrong magnetic order, or give one to a crystal that really has none."], "caution": "The crystal's structure or ground state is in some doubt; see the notes after the results.", "values": {"anisotropy_constant_MJ_per_m3": 0.031, "anisotropy_energy_meV_per_magnetic_atom": 0.031, "easy_axis": "[0.50 1 −0.09]", "hard_axis": "[0.36 0.72 1]", "direction_is_clear_of_the_known_error": false, "orbital_moments_μB": {"spins along [0.50 1 −0.09]": {"Cr": -0.021, "Ta": -0.001}, "spins along a": {"Cr": -0.02, "Ta": -0.004}}}, "structure": {"cell": {"a": 6.093, "c": 15.155}, "sites": [["Mg", "9d", 0.5, 0, 0.5], ["Cr", "3a", 0, 0, 0], ["Ta", "9e", 0.5, 0, 0], ["N", "6c", 0, 0, 0.2538], ["N", "18h", 0.1659, 0.8341, 0.0735]], "relaxed_in": "r²SCAN", "starting_structure": "a calculated one from the Alexandria database"}, "ground_state": {"method": "r²SCAN", "program": "dft", "energy_above_hull_meV_per_atom": 83, "magnetic_order": "antiferromagnetic"}, "notes_on_the_results": {"notes": ["In the calculated order, spins are opposed in 2/3 of the Cr–Cr pairs at 6.09 Å and in 2/3 at 6.16 Å. The real crystal's pattern can be another.", "Spin–orbit coupling is added to the collinear state by second variation. In r²SCAN the spin moments within atomic spheres are Cr ±2.31 μB. Without spin–orbit coupling, and on a rough k-mesh, the gap is about 0.4 eV.", "The easiest direction comes out as [0.50 1 −0.09]. Spins along a cost 0.0313 meV per magnetic atom more, and along [0.36 0.72 1], the hardest, 0.0770. The barrier between the first two is K = 0.0308 MJ/m³, to within about 0.0013 from the k-points and their smearing. K is less than semilocal functionals usually miss by in an insulator, so which direction is easier isn't settled. The order has less symmetry than the crystal, and this is for the domain whose spins are reversed by the shortest step along [110] and kept by that along a.", "In meV per magnetic atom, the energy along a less that along [0.50 1 −0.09] is made of +0.0357 from spin–orbit coupling in second variation and −0.0045 from the dipolar fields between the atoms (without a sample's shape). Half the change in each element's spin–orbit energy is Mg +0.0000, Cr +0.0016, Ta +0.0322, N +0.0011. That splits what two elements cause together equally between them, and would add up to the first part if second order were exact.", "Orbital moments are means over a site's atoms, projected on orthogonalised (Löwdin) atomic orbitals, in second variation, and positive where parallel to the atom's spin.", "The dipolar part is summed over the spin density of the run without spin–orbit coupling. It leaves out each atom's field on itself, taking an atom to be all the points that lie nearest to it. With touching spheres as the atoms, it would be −0.0042 meV per magnetic atom, in place of −0.0045.", "In its projected form, r²SCAN sees the spin density only along the direction that is being tested, so a tilt of the spins away from that direction has no exchange field.", "The finest k-mesh has 600 points, with a smearing of 0.05 eV. The directions are compared by their free energies at that smearing. The PAW data and the cutoff, of 561 eV, are the defaults of the DFT code.", "The remaining notes are on the crystal's structure and ground state.", "Without a U, the gap in r²SCAN of a compound with moments on an open d shell can be several times too narrow."]}, "run_times": {"this_property": ["r²SCAN single point (30 atoms, 75 k-points, spin-polarised): 27 s on 8 vCPUs (Intel Xeon).", "NumPy and SciPy, dipolar sum over the spin density: 12 s on 8 vCPUs (Intel Xeon).", "r²SCAN single point with force-theorem magnetic anisotropy, continued from the converged state (30 atoms, 75 k-points, 600-point k-mesh for the non-self-consistent bands, spin-polarised): 6.5 min on 8 vCPUs (Intel Xeon).", "Together these used 57 vCPU-minutes."]}}